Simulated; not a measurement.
{"formula": "Ag2NbO2(PO4)", "space_group": "C2/m", "property": "band gap under pressure", "method": {"name": "r²SCAN, from cells of slightly less and more volume with the shape and atoms relaxed, at 0 K", "program": "dft", "known_error": "In our tests of r²SCAN on nine mostly stiff crystals without moments, the gap's dE/d ln V was on average 1.0 eV from the measured one and its dE/dP 7 meV per GPa, though a soft crystal's error per GPa can be many times that."}, "notes": ["The remaining notes are on the crystal's structure and ground state.", "r²SCAN puts Cu's and Ag's filled d levels too high, so such a compound's gap is typically 0.8 to 1.5 eV too narrow, and can close."], "caution": "Some of these results are doubtful; see the notes after them.", "structure": {"cell": {"a": 12.91, "b": 6.504, "c": 6.356, "beta": 87.28}, "sites": [["Ag", "8j", 0.1365, 0.2451, 0.1145], ["Nb", "4i", 0.387, 0, 0.408], ["P", "4i", 0.1512, 0, 0.6567], ["O", "4i", 0.0993, 0, 0.8761], ["O", "4i", 0.2709, 0, 0.6669], ["O", "4i", 0.3067, 0, 0.1871], ["O", "4i", 0.4782, 0, 0.705], ["O", "8j", 0.119, 0.1912, 0.5318]], "relaxed_in": "r²SCAN", "starting_structure": "a calculated one from the Open Quantum Materials Database"}, "values": {"gap_slope_with_pressure_meV_per_GPa": 42.6, "gap_slope_with_log_volume_eV": -1.94, "least_direct_gap_slope_with_log_volume_eV": null, "hydrostatic_bulk_modulus_GPa": 45.5}, "ground_state": {"method": "r²SCAN", "program": "dft", "energy_above_hull_meV_per_atom": 26, "band_gap_eV": 2.78, "magnetic_order": "none"}, "notes_on_the_results": {"notes": ["With 2% less and more volume (steps of 0.02 in ln V), and the shape and atoms relaxed, the pressure changes by +0.90 and −0.92 GPa, which is a bulk modulus of 45.5 GPa. Each 1% of volume changes a by 0.63%, b by 0.10% and c by 0.30%, and the angles too.", "The r²SCAN gap changes by +37 meV when squeezed and by −40 meV when stretched, so dE/d ln V is −1.94 eV and dE/dP is 42.6 meV per GPa.", "The least direct gap changes by +47 meV when squeezed and by −33 meV when stretched. Those make no single slope. The squeezed side alone gives a dE/d ln V of −2.35 eV and the stretched side −1.63, and neither counts as a result.", "Its elastic constants didn't settle whether the structure is mechanically stable, and these results are for it with its symmetry kept."]}, "run_times": {"this_property": ["r²SCAN relaxation in a fixed cell, 9 runs (20 atoms, 144 k-points): from 16 s (3 steps) to 91 s (7 steps) on 16 vCPUs, summing to 5.4 min.", "r²SCAN single point with band energies, 3 runs (20 atoms, 36 k-points): from 7 s (bands at 52 k-points) to 8 s (bands at 53 k-points) on 16 vCPUs, summing to 22 s.", "Together these used 92 vCPU-minutes."]}}